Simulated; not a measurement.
{"formula": "ThPt", "space_group": "Cmcm", "property": "electric field gradients and quadrupole couplings", "method": {"name": "r²SCAN", "program": "dft", "known_error": "These runs use's own PAW data, which differ from the ground state's."}, "notes": ["The gradients are for atoms at rest. Vzz is the tensor's principal value of largest size. A coupling is the size of eQVzz/h, for the isotope's tabulated quadrupole moment Q (Stone, IAEA, INDC(NDS)-0833, 2021).", "Spin–orbit coupling is left out, which can move the gradients at and beside Th and Pt. In our tests it moved some heavy elements' by next to nothing, and Bi's in Bi₂Se₃ by over half.", "We haven't compared a gradient at Th and Pt with measurement, so the known error doesn't cover it."], "caution": "Some of these results are doubtful; see the notes after them.", "structure": {"cell": {"a": 3.934, "b": 11.284, "c": 4.446}, "sites": [["Th", "4c", 0, 0.136, 0.25], ["Pt", "4c", 0, 0.4037, 0.25]], "relaxed_in": "r²SCAN", "starting_structure": "a calculated one from the Materials Project"}, "values": {"sites": {"Th": {"Vzz_1e21_V_per_m2": -4.0, "asymmetry": 0.03, "isotope": "229Th", "quadrupole_coupling_size_MHz": 300, "highest_NQR_line_MHz": 90.1}, "Pt": {"Vzz_1e21_V_per_m2": 21.0, "asymmetry": 0.77, "Vzz_axis": "along a"}}}, "ground_state": {"method": "r²SCAN", "program": "dft", "energy_above_hull_meV_per_atom": 0, "magnetic_order": "none"}, "notes_on_the_results": {"notes": ["By Löwdin's projections in the DFT code, Pt's d orbitals hold 8.84 electrons, and dxy + dx²−y² − (dxz + dyz)/2 − dz² is −0.03, with z along the axis of Vzz. These counts move charge from anions to cations, so they compare only between sites with like neighbours, and to about 0.03 electron. A positive imbalance makes Vzz more positive, but uneven p orbitals, which aren't counted, often outweigh it.", "The gradient at Pt is what is left of large parts that cancel.", "At Th, a coarser mesh of k-points may change the gradient by up to a quarter, or by 0.04 × 10²¹ V/m² where it is small."]}, "run_times": {"this_property": ["r²SCAN single point with electric field gradients (4 atoms, 10,200 k-points): 3.4 min on 4 vCPUs (Intel Xeon).", "r²SCAN single point with electric field gradients on a coarser k-mesh as a check (4 atoms, 3,900 k-points): 45 s on 4 vCPUs (Intel Xeon).", "r²SCAN single point (4 atoms, 2,112 k-points): 17 s on 4 vCPUs (AMD EPYC).", "Together these used 18 vCPU-minutes."]}}